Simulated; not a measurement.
{"formula": "Ba4Pt3Cu", "space_group": "Pmm2", "property": "relaxed structure and formation energy", "method": {"name": "r²SCAN", "program": "our DFT code", "known_error": "On alloys and other crystals with few anions or none in our tests, it missed measured formation enthalpies by 0.05 eV per atom and volumes by 1.5% on average. Its competing phases and elements may have used any of our builds. Put on one zero, their energies agreed within 0.13 meV per atom in nine of ten, but about one magnetic run in fifty ended in another state."}, "notes": ["A learned potential took the relaxation's first steps, and DFT finished it. No distortion of lower symmetry was looked for, except any that an order of spins or orbitals brings, so the crystal may be unstable against one.", "The values with spin–orbit coupling rest on a further run, with no atom moved. All the others leave it out. In our tests on six compounds, our DFT code and VASP differed by 0.01 eV per atom on average in the coupling's effect on the formation energy.", "The hull is built from a list of measured and predicted phases of these elements, in the same method. Most of those were relaxed by a learned potential and then loosely by DFT, which in a few left the potential's cell as it was.", "In our tests the cohesive energies of 22 transition metals missed by 0.4 eV per atom on average, and a compound carries its elements' errors in proportion.", "The states at the Fermi level are averaged over about 0.1 eV.", "A label such as Ba1 counts that element's sites, in the structure's order.", "The formation energy is relative to bcc Ba, fcc Pt and fcc Cu.", "Our list of phases has no other structure of this formula, so none was compared."], "structure": {"cell": {"a": 4.433, "b": 4.637, "c": 11.757}, "sites": [["Ba", "1a", 0, 0, 0], ["Ba", "1b", 0, 0.5, 0.2874], ["Ba", "1c", 0.5, 0, 0.503], ["Ba", "1d", 0.5, 0.5, 0.7696], ["Pt", "1a", 0, 0, 0.7187], ["Pt", "1b", 0, 0.5, 0.5619], ["Pt", "1c", 0.5, 0, 0.1959], ["Cu", "1d", 0.5, 0.5, 0.0935]], "relaxed_in": "r²SCAN", "before_relaxation": {"source": "a guess, made by putting other elements into a known structure and scaling its cell", "space_group": "Pmm2", "cell": {"a": 4.482, "b": 4.669, "c": 11.972}, "sites": [["Ba", "1a", 0, 0, 0], ["Ba", "1b", 0, 0.5, 0.2813], ["Ba", "1c", 0.5, 0, 0.5025], ["Ba", "1d", 0.5, 0.5, 0.7715], ["Pt", "1a", 0, 0, 0.7108], ["Pt", "1b", 0, 0.5, 0.5659], ["Pt", "1c", 0.5, 0, 0.1942], ["Cu", "1d", 0.5, 0.5, 0.0854]]}}, "values": {"formation_energy_eV_per_atom": -0.672, "energy_above_hull_meV_per_atom": 45, "cohesive_energy_eV_per_atom": 4.31, "band_gap_eV": 0.0, "states_at_fermi_level_per_eV_per_atom": 0.32, "unenhanced_sommerfeld_coefficient_mJ_per_K2_per_mol_of_atoms": 0.76, "density_g_per_cm3": 8.23, "volume_Å3_per_atom": 30.21, "magnetic_order": "none", "formation_energy_with_spin_orbit_eV_per_atom": -0.625, "band_gap_with_spin_orbit_eV": 0.0, "states_at_fermi_level_with_spin_orbit_per_eV_per_atom": 0.33, "dimensions_of_bonding": 3, "is_polar": true, "nearest_neighbours_Å": {"Pt–Cu": 2.61, "Pt–Pt": 2.96, "Ba–Cu": 3.18, "Ba–Pt": 3.2}, "neighbours": {"Ba1": "3 Pt (2 at 3.20 and 1 at 3.31 Å), 4 Cu at 3.39 Å and 6 Ba (2 at 4.10 and 4 at 4.20 Å)", "Ba2": "2 Cu at 3.18 Å, 5 Pt (1 at 3.23 and 4 at 3.38 Å) and 6 Ba (4 at 4.09 and 2 at 4.10 Å)", "Ba3": "7 Pt (4 at 3.28, 2 at 3.37 and 1 at 3.61 Å) and 6 Ba (2 at 3.90 and 4 at 4.09 Å)", "Ba4": "6 Pt (4 at 3.26 and 2 at 3.30 Å), 1 Cu at 3.81 Å and 6 Ba (2 at 3.90 and 4 at 4.20 Å)", "Pt1 and Pt2": "2 Pt at 2.96 Å and 7 Ba at 3.23 to 3.37 Å", "Pt3": "2 Cu at 2.61 Å (125° apart) and 7 Ba (2 at 3.20, 4 at 3.38 and 1 at 3.61 Å)", "Cu": "2 Pt at 2.61 Å (125° apart) and 7 Ba (2 at 3.18, 4 at 3.39 and 1 at 3.81 Å)"}, "lowest_mixture_of_other_formulas": [{"formula": "BaPt", "space_group": "P6_3/mmc", "share_of_atoms": 0.5, "formation_energy_eV_per_atom": -0.893, "structure_is_from": "the Materials Project"}, {"formula": "Ba2Pt", "space_group": "R-3m", "share_of_atoms": 0.375, "formation_energy_eV_per_atom": -0.723, "structure_is_from": "Alexandria"}, {"formula": "Cu", "share_of_atoms": 0.125}], "energy_above_that_mixture_meV_per_atom": 45}, "notes_on_the_results": {"notes": ["No lower state came from starting with parallel spins."]}, "run_times": {"relaxation_and_ground_state": ["The learned potential PET-MAD, first guess at the structure, which DFT may not use (8 atoms): 10 s on 4 vCPUs (Intel Xeon).", "Our DFT code, r²SCAN single point, 5 runs (8 atoms): from 17 s (128 k-points, light settings) to 37 s (384 k-points) on 4 vCPUs, summing to 2.1 min.", "Our DFT code, r²SCAN relaxation (8 atoms, 168 k-points, 5 steps): 10 s on 16 vCPUs (AMD EPYC).", "Our DFT code, r²SCAN single point with band energies (8 atoms, 196 k-points, bands at 158 k-points): 16 s on 16 vCPUs (AMD EPYC).", "Our DFT code, r²SCAN single point with density of states (8 atoms, 96 k-points, 768-point k-mesh for the density of states): 20 s on 16 vCPUs (AMD EPYC).", "Our DFT code, r²SCAN+SOC single point with density of states (8 atoms, 96 k-points, 768-point k-mesh for the density of states): 52 s on 16 vCPUs (AMD EPYC).", "Together these used 35 vCPU-minutes."]}}